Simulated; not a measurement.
{"formula": "C12H6N4O2S", "space_group": "P-1", "property": "effective masses", "method": {"name": "r²SCAN+rVV10 without spin–orbit coupling or phonons, as the bare bands' conductivity masses, averaged over each edge's carriers at 300 K", "program": "The DFT code and BoltzTraP2 26.3.1"}, "notes": ["A carrier's mass is the harmonic mean over directions.", "The distance to the next band is the least at one k-point, among the states within 0.1 eV of the edge.", "A density-of-states mass gives the effective density of states at 300 K, and can lie under the conductivity mass where a band isn't parabolic.", "Coordinates of k are in the reciprocal axes of the conventional cell."], "caution": "Some of these results are doubtful; see the notes after them.", "structure": {"cell": {"a": 5.013, "b": 8.724, "c": 12.353, "alpha": 71.47, "beta": 87.76, "gamma": 87.41}, "sites": [["C", "2i", 0.0483, 0.2538, 0.048], ["C", "2i", 0.069, 0.025, 0.2605], ["C", "2i", 0.0774, 0.9064, 0.3773], ["C", "2i", 0.0902, 0.6987, 0.597], ["C", "2i", 0.0977, 0.3243, 0.4746], ["C", "2i", 0.1049, 0.2198, 0.5867], ["C", "2i", 0.1179, 0.9875, 0.8184], ["C", "2i", 0.1277, 0.8707, 0.9261], ["C", "2i", 0.2321, 0.2535, 0.13], ["C", "2i", 0.2693, 0.8227, 0.5529], ["C", "2i", 0.2783, 0.2446, 0.6691], ["C", "2i", 0.2828, 0.126, 0.7882], ["H", "2i", 0.0499, 0.3473, 0.9658], ["H", "2i", 0.1022, 0.6218, 0.6849], ["H", "2i", 0.2384, 0.421, 0.4467], ["H", "2i", 0.2716, 0.8811, 0.9865], ["H", "2i", 0.3775, 0.3475, 0.1119], ["H", "2i", 0.4251, 0.8432, 0.6053], ["O", "2i", 0.1633, 0.6597, 0.2229], ["O", "2i", 0.4229, 0.467, 0.8262], ["N", "2i", 0.2438, 0.1433, 0.2333], ["N", "2i", 0.2636, 0.9241, 0.4461], ["N", "2i", 0.4265, 0.3673, 0.6541], ["N", "2i", 0.4333, 0.1656, 0.8566], ["S", "2i", 0.4499, 0.6524, 0.2177]], "relaxed_in": "r²SCAN+rVV10", "starting_structure": "a measured one from the Crystallography Open Database"}, "values": {"electron_mass_mₑ": 2.9, "electron_masses_by_direction_mₑ": {"at 20° from [111]": 2.3, "at 23° from [01−1]": 2.8, "at 36° from the normal to the bc plane": 4.0}, "electron_density_of_states_mass_mₑ": 2.4, "effective_density_of_conduction_states_at_300_K_per_cm3": 9.3e+19, "conduction_bottom_at": "zone-boundary point k = (0.5, 0.5, 0.5)", "distance_to_the_next_conduction_band_eV": 0.1, "hole_mass_mₑ": 9.7, "hole_masses_by_direction_mₑ": {"at 13° from the normal to the ab plane": 5.6, "at 25° from the normal to the bc plane": 12, "at 14° from [110]": 20}, "hole_density_of_states_mass_mₑ": 5.6, "effective_density_of_valence_states_at_300_K_per_cm3": 3.4e+20, "valence_top_at": "zone-boundary point k = (0.5, 0, 0)", "distance_to_the_next_valence_band_eV": 0.0}, "ground_state": {"method": "r²SCAN+rVV10", "program": "dft", "energy_above_hull_meV_per_atom": 295, "magnetic_order": "none"}, "notes_on_the_results": {"notes": ["The remaining notes are on the crystal's structure and ground state.", "In our tests on crystals of molecules, so narrow a gap in r²SCAN+rVV10 was typically 25 to 40% narrower than HSE06's, which may itself be too narrow."], "on_the_method": {"known_error": "We have no test on crystals of molecules or on bands as narrow as its holes', whose masses depend strongly on the functional, and whose real carriers often hop as small polarons."}}, "run_times": {"this_property": ["r²SCAN+rVV10 single point with band energies, 4 runs (50 atoms, 24 k-points): from 18 s (bands at 61 k-points) to 39 s (bands at 320 k-points) on 16 vCPUs (AMD EPYC), summing to 2.1 min.", "BoltzTraP2, band interpolation and Boltzmann transport (50 atoms, 7 bands, 308 irreducible k-points): 3 s on 4 vCPUs (AMD EPYC).", "Together these used 33 vCPU-minutes."]}}